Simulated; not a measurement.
{"formula": "KAgO2", "space_group": "Pmmm", "property": "effective masses", "method": {"name": "r²SCAN without spin–orbit coupling or phonons, as the bare bands' conductivity masses, averaged over each edge's carriers at 300 K", "program": "The DFT code and BoltzTraP2 26.3.1", "known_error": "We have no test on the edges of a gap that may lie between d levels, whose masses depend strongly on the functional."}, "notes": ["A carrier's mass is the harmonic mean over directions.", "The distance to the next band is the least at one k-point, among the states within 0.1 eV of the edge.", "Coordinates of k are in the reciprocal axes of the conventional cell.", "The remaining notes are on the crystal's structure and ground state.", "In our tests on oxides and fluorides of Cu or Ag that is beyond divalent, the gap in r²SCAN was typically 45 to 65% narrower than HSE06's, which may itself be too wide."], "caution": "Some of these results are doubtful; see the notes after them.", "structure": {"cell": {"a": 2.984, "b": 3.575, "c": 5.868}, "sites": [["K", "1a", 0, 0, 0], ["Ag", "1g", 0, 0.5, 0.5], ["O", "2t", 0.5, 0.5, 0.271]], "relaxed_in": "r²SCAN", "starting_structure": "a calculated one from the Materials Project"}, "values": {"electron_mass_mₑ": 0.86, "electron_masses_by_direction_mₑ": {"along a": 0.54, "along c": 0.72, "along b": 4.0}, "electron_density_of_states_mass_mₑ": 1.7, "effective_density_of_conduction_states_at_300_K_per_cm3": 5.7e+19, "conduction_bottom_at": "near k = (0.28, 0.02, 0.5)", "distance_to_the_next_conduction_band_eV": 4.83, "hole_mass_mₑ": 1.9, "hole_masses_by_direction_mₑ": {"along a": 1.3, "along b": 1.9, "along c": 4.0}, "hole_density_of_states_mass_mₑ": 2.0, "effective_density_of_valence_states_at_300_K_per_cm3": 7.2e+19, "valence_top_at": "zone-boundary point k = (0.5, 0, 0.5)", "distance_to_the_next_valence_band_eV": 0.94}, "ground_state": {"method": "r²SCAN", "program": "dft", "energy_above_hull_meV_per_atom": 0, "magnetic_order": "none"}, "notes_on_the_results": {"notes": ["The gap of these bands, 0.98 eV, is well under HSE06's with spin–orbit coupling, 2.27, so their edges may be other states than the real ones, or have other shapes."]}, "run_times": {"this_property": ["r²SCAN single point with band energies, 6 runs (4 atoms, 144 k-points): from 3 s (bands at 1 k-point) to 9 s (bands at 246 k-points) on 4 vCPUs (Intel Xeon), summing to 39 s.", "BoltzTraP2, band interpolation and Boltzmann transport (4 atoms, 2 bands, 642 irreducible k-points): 9 s on 4 vCPUs (Intel Xeon).", "Together these used 3.2 vCPU-minutes."]}}